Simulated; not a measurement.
{"formula": "Y3Sc", "space_group": "P6_3/mmc", "property": "optical response and colour of a metal", "method": {"name": "r²SCAN", "program": "dft", "known_error": "In our tests on 21 metals, its reflectance near 633 nm missed the measured one by 4 percentage points in the median, but by 19 to 28 in copper, TiN and AuAl₂, and in an earlier test by 38 in VN."}, "notes": ["The spectrum is that of independent particles, without local fields or spin–orbit coupling. The free electrons' damping isn't calculated, but taken as 0.1 eV. The transitions between bands are smeared by 0.1 eV, and their lifetimes, which would smooth peaks and dips, are left out.", "A reflectance is a flat surface's at normal incidence, and the colour is that of its mirror reflection in daylight. They and ε are means over polarisations. The film is free-standing and has that mean ε, and the sunlight is AM1.5G. The sphere is far smaller than the wavelength, and a value for a range is a mean over photon energy. The dip is the lowest clear local minimum from 390 to 750 nm, and its place is only rough.", "These are the figures of the magnetic order that is given, and can change much with that order. The plasma energy and colour can be far off if the moments are false.", "The lowest plasmon is taken as the first energy at which ε₁ rises through zero with an ε₂ under 2, or under 5 if that zero is sharp. The strongest peak of energy loss can lie far higher.", "The remaining notes are on the crystal's structure and ground state.", "r²SCAN can give a metal moments that are too large, or that the real one lacks, and can choose the wrong order."], "values": {"unscreened_plasma_energy_of_free_electrons_eV": 2.65, "least_unscreened_plasma_energy_over_polarisations_eV": 2.23, "polarisation_of_plasmon_and_onset": "along c", "lowest_plasmon_eV": 6.92, "interband_onset_eV": null, "reflectance_percent": {"450 nm": 57, "550 nm": 53, "633 nm": 54, "650 nm": 53}, "permittivity_at_633_nm": {"ε1": -0.02, "ε2": 20}, "dip_in_reflectance": {"wavelength_nm": 740, "reflectance_percent": 49}, "interband_ε2": {"0.5 eV": 24, "0.75 eV": 30, "1 eV": 29, "1.25 eV": 24, "1.5 eV": 20, "2 eV": 20, "3 eV": 9.6, "5 eV": 4.5}, "plasmonic_quality_−ε1/ε2_at_633_nm": 0.0, "colour_CIELAB": {"L*": 78, "a*": 3, "b*": -3, "C*": 4}, "sunlight_absorbed_by_an_opaque_piece_percent": 45, "daylight_through_a_10_nm_film_percent": 26, "width_of_hyperbolic_range_eV": 0.0, "absorption_of_a_small_sphere_in_water_um2_per_um3": {"400 to 700 nm": 18, "700 to 1350 nm": 6.1}, "mean_interband_ε2_from_800_to_2500_nm": 26}, "structure": {"cell": {"a": 7.116, "c": 5.734}, "sites": [["Y", "6h", 0.8302, 0.6604, 0.25], ["Sc", "2c", "1/3", "2/3", 0.25]], "relaxed_in": "r²SCAN", "starting_structure": "a calculated one from the Alexandria database"}, "ground_state": {"method": "r²SCAN", "program": "dft", "energy_above_hull_meV_per_atom": 23, "magnetic_order": "ferromagnetic"}, "notes_on_the_results": {"notes": ["The free electrons' plasma energy is 2.65 eV (2.2 across c and 3.3 along c). The plasmon is given for light polarised along c, where the crystal conducts best. That polarisation's ε₁ first rises through zero at 0.60 eV, but with an ε₂ of 22 that is too damped to count as a plasmon. The lowest zero that is sharp, or has little loss, is the plasmon at 6.92 eV. By axis, the lowest plasmons are: none under 8 eV (a zero at 0.47 eV is too damped) across c and 6.92 eV (a zero at 0.60 eV is too damped) along c.", "Up to 8 eV, the mean ε₂ of the transitions between bands has local peaks of 31 at 0.9 eV and 3.5 at 6.5 eV. For light polarised along c, the ε₂ of the transitions between bands is already over 1 at 0.3 eV, the lowest energy that is looked at, so no onset is given. A clear window, in which it stays under 1 just above the plasmon, is looked for only where the plasmon lies under 5 eV.", "At 633 nm, depending on the polarisation, it reflects 55% across c and 52% along c, a contrast of 3 points.", "The absorption of a small sphere of it in water has no strong, clear peak between 0.5 and 5 eV, but rises to 107 μm² per μm³ by 5 eV. The sphere's plasmon needs ε₁ near −3.5 and a small ε₂.", "From 1.10 eV to 1.61 eV, ε₁ is negative for one polarisation and positive for another, and that is the widest of several such stretches. But to count as hyperbolic it has to be larger in size than ε₂ in both, and no such range is 0.05 eV wide. Within that stretch it comes nearest at 1.36 eV, where ε is 3.3 + 22i across c and −4.2 + 25i along c."]}, "run_times": {"this_property": ["r²SCAN single point with independent-particle optics (8 atoms, 490 k-points, 158 bands, k·p interpolation between the k-points, spin-polarised): 4.8 min on 4 vCPUs (Intel Xeon)."]}}